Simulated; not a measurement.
{"formula": "SrLa4Co2", "space_group": "P-1", "property": "a calculation that gave no result", "of": {"calculation": "a calculation of field gradients", "settings": {"element": "Co", "spin_orbit": false}}, "method": {"name": "a calculation of field gradients, for the crystal as relaxed in r²SCAN", "program": "dft"}, "notes": ["The remaining notes are on the crystal's structure and ground state.", "r²SCAN puts the magnetic metals Cr, Fe and Co too low in energy beside many of their compounds, so one that has been made can seem unstable, most of all where that element is among its competing phases."], "caution": "The crystal's structure or ground state is in some doubt; see the notes after the results.", "structure": {"cell": {"a": 4.064, "b": 5.891, "c": 10.314, "alpha": 79.35, "beta": 82.82, "gamma": 86.96}, "sites": [["Sr", "1a", 0, 0, 0], ["La", "2i", 0.1614, 0.1325, 0.6128], ["La", "2i", 0.4132, 0.4388, 0.2719], ["Co", "2i", 0.2259, 0.6458, 0.544]], "relaxed_in": "r²SCAN", "starting_structure": "a calculated one from the Alexandria database"}, "ground_state": {"method": "r²SCAN", "program": "dft", "energy_above_hull_meV_per_atom": 102, "magnetic_order": "antiferromagnetic"}, "notes_on_the_results": {"notes": ["The electrons settled in another state when they were calculated again.", "The remaining notes are on the crystal's structure and ground state.", "The crystal's relaxation began in space group C2/m with 7 atoms in the primitive cell, and didn't keep that symmetry.", "DFT often gives a metal weak moments that the real one lacks, so this one's may not be real.", "Against the structure on which the magnetic orders were first compared, the lowest one's relaxation strains the crystal by up to 18.5% and shifts atoms by up to 0.91 Å."]}, "run_times": {"this_calculation": ["r²SCAN single point with electric field gradients (14 atoms, 196 k-points, spin-polarised): 3.5 min on 32 vCPUs (AMD EPYC).", "r²SCAN single point with electric field gradients (14 atoms, 196 k-points, spin-polarised): 3.1 min on 16 vCPUs (AMD EPYC).", "Together these used 2.7 vCPU-hours."]}}